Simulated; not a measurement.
{"material": "amorphous Ge₂₆Sb₁₇Se₅₇", "family": "selector and phase-change alloys", "design": {"base": "Se", "second": "Ge", "second_percent": 26, "third": "Sb", "third_percent": 17, "fourth": null, "fourth_percent": 0}, "nominal_atomic_percent": {"Ge": 26.0, "Sb": 17.0, "Se": 57.0}, "method": "One cell of this glass, which learned potentials quenched from the melt and DFT then relaxed. One cell's values scatter about the glass's. The melts were cooled under a load, which was chosen to bring six trial glasses near their measured densities. So fast a quench leaves more disorder than a real glass has, and the composition may really crystallise or unmix. VASP then calculated the cells in r²SCAN+rVV10 at one k-point, without spin. A cell counts as relaxed if no force is over 0.15 eV/Å. A learned potential proposes how the ions follow a strain or a field, and directions in which it slides are pinned. That can leave one cell's modulus a fifth too high. The moduli are Voigt's averages, an upper bound. Neighbours are counted within 0.4 Å of the sum of their covalent radii but not across four-membered rings, and their means are over the atoms. The mean bond length averages each kind of bond's median. The formation energy is from the elements' crystals and molecules, whose runs had their own cutoff and k-meshes, with no correction. The electrons' responses are plain r²SCAN's. The spectrum is of independent electrons on a finer mesh, with the empty bands raised by HSE06's shift. Tauc's line is fitted where α is 100,000 to 400,000 per cm. The index is at 1550 nm, from that spectrum alone. The index leaves out the defects' absorption, below the Tauc gap or under 0.25 eV in r²SCAN. A nearly gapless cell's index can be a fifth from the others'.", "check_against_measurements": {"summary": "Against measurements on chalcogenide films and glasses, this method's mean error, and its root-mean-square error in a change, were: density 3% low and 4% (32 cases, and 1 with no value); Young's modulus 14% low and 20% (32 cases); index 7% high and 11% (18 cases); dielectric constant κ 4% high and 24% (8 cases, and 2 with no value); Tauc gap 22% low and 29% (27 cases). Over amorphous materials of all sorts, they were 1% high and 2% for 50 bond lengths, and 1% high and 13% for 53 coordination numbers. Between like materials the Tauc gap did no better than predicting no change. There were too few cases to judge dielectric constant κ. No formation energy or thermal conductivity was compared.", "properties": {"density": {"bar": "met", "least_change_taken_as_resolved": "10%"}, "Young's modulus": {"bar": "missed, with an error in a change of 20%, against a bar of 13% and 44% for predicting no change", "least_change_taken_as_resolved": "22%"}, "refractive index": {"bar": "missed, with an error in a change of 11%, against a bar of 3.5% and 22% for predicting no change", "least_change_taken_as_resolved": "13%"}, "mean bond length": {"bar": "missed, with an error in a change of 2.7% among films, against a bar of 2% and 22% for predicting no change", "least_change_taken_as_resolved": "4%"}, "mean coordination number": {"bar": "missed, with an error in a change of 13% (15% among films), against a bar of 10% and 69% for predicting no change", "least_change_taken_as_resolved": "17%"}}, "failed": {"Tauc gap, between like materials": "an error in a change of 29%, against a bar of 9% and 24% for predicting no change"}}, "atoms_in_the_cell": {"Ge": 27, "Sb": 18, "Se": 59}, "density_g_per_cm3": 4.718, "youngs_modulus_gpa": 17.839, "mean_coordination": 2.731, "mean_bond_length_angstrom": 2.504, "formation_energy_ev_per_atom": -0.157, "static_dielectric_constant": 14.843, "refractive_index": 3.026, "tauc_gap_ev": 1.311, "bulk_modulus_gpa": 15.229, "shear_modulus_gpa": 6.836, "electronic_dielectric_constant": 9.248, "hse06_gap_between_levels_at_gamma_ev": 1.079, "failures": [], "structure_from_the_learned_potential": {"cubic_cell_side_angstrom": 14.402, "positions_angstrom": {"Ge": [[0.791, 10.591, 5.383], [14.137, 7.638, 9.712], [8.21, 12.19, 11.232], [8.528, 9.03, 12.768], [10.555, 13.951, 13.147], [6.484, 5.946, 12.352], [2.56, 13.933, 7.383], [6.668, 8.03, 6.837], [3.674, 8.747, 3.614], [11.745, 2.671, 5.554], [8.417, 0.834, 5.602], [13.787, 3.059, 2.646], [8.658, 0.191, 1.919], [7.233, 8.196, 3.462], [0.014, 9.016, 13.214], [2.016, 9.927, 14.264], [2.573, 6.565, 13.281], [6.018, 0.537, 4.913], [11.828, 5.758, 3.455], [3.177, 1.519, 13.849], [14.369, 10.301, 7.694], [5.543, 4.593, 0.049], [4.447, 1.914, 3.517], [13.708, 10.243, 2.335], [13.837, 4.288, 9.915], [7.587, 4.838, 5.678], [5.786, 2.532, 1.522]], "Sb": [[10.626, 4.229, 8.987], [5.666, 8.086, 0.362], [11.384, 11.526, 3.124], [4.5, 3.016, 7.06], [12.771, 13.35, 6.261], [3.71, 4.665, 10.421], [11.31, 5.217, 0.13], [9.36, 5.348, 12.428], [6.79, 0.15, 8.788], [3.081, 8.356, 7.094], [0.558, 4.614, 5.41], [4.117, 12.957, 11.973], [9.852, 8.947, 9.723], [1.529, 0.75, 10.762], [10.156, 8.143, 5.39], [12.422, 2.719, 13.371], [13.305, 12.216, 13.292], [4.399, 13.152, 1.781]], "Se": [[10.379, 9.12, 2.946], [5.34, 7.184, 5.015], [12.834, 8.85, 0.564], [5.514, 9.909, 2.355], [8.334, 7.835, 0.348], [2.677, 7.875, 0.899], [5.587, 0.519, 0.146], [0.281, 6.692, 12.683], [6.212, 4.077, 10.866], [0.057, 8.747, 4.082], [10.772, 8.716, 12.134], [11.535, 11.164, 5.675], [10.815, 11.736, 13.933], [7.44, 8.41, 10.74], [12.806, 8.579, 7.791], [5.595, 6.059, 1.992], [5.072, 13.714, 6.893], [12.481, 14.11, 11.721], [8.806, 13.731, 7.419], [2.218, 1.957, 7.992], [12.658, 2.592, 8.688], [1.419, 11.357, 1.657], [0.191, 2.103, 4.692], [2.596, 12.845, 9.786], [3.243, 10.56, 5.456], [13.677, 12.434, 8.504], [1.838, 13.8, 13.205], [2.743, 0.369, 2.935], [3.955, 7.171, 11.408], [12.386, 5.159, 5.941], [3.684, 3.815, 4.708], [7.625, 11.156, 13.281], [10.815, 0.967, 0.583], [14.36, 1.97, 0.67], [3.892, 1.596, 11.394], [9.728, 3.096, 11.114], [7.956, 9.667, 5.64], [8.962, 4.06, 0.208], [0.926, 5.608, 8.672], [13.719, 10.395, 11.429], [0.367, 12.819, 4.64], [8.566, 0.022, 11.888], [4.364, 5.407, 7.956], [6.316, 13.015, 3.539], [6.266, 12.21, 9.85], [9.176, 2.988, 6.476], [11.411, 3.286, 3.017], [9.163, 6.052, 4.063], [5.193, 9.003, 8.412], [12.126, 5.895, 10.454], [10.016, 11.546, 9.858], [7.82, 2.393, 2.733], [1.813, 9.54, 9.046], [0.3, 5.258, 2.842], [3.847, 10.432, 12.865], [10.01, 0.032, 4.047], [0.398, 3.456, 11.899], [3.1, 4.393, 14.042], [8.142, 6.358, 7.629]]}}, "structure_relaxed_by_dft": {"cubic_cell_side_angstrom": 14.583, "positions_angstrom": {"Ge": [[0.426, 10.855, 5.617], [14.178, 7.67, 10.078], [8.41, 12.453, 11.407], [8.922, 9.181, 12.651], [10.815, 14.029, 13.506], [6.676, 5.147, 12.817], [2.615, 14.119, 7.559], [6.467, 8.037, 6.748], [3.111, 9.426, 3.349], [11.898, 2.936, 5.733], [8.67, 1.029, 5.578], [13.898, 3.101, 2.772], [8.856, 14.578, 1.814], [6.813, 8.467, 3.431], [0.286, 9.107, 13.611], [2.499, 9.847, 14.396], [2.676, 6.513, 13.396], [6.169, 0.578, 5.098], [12.071, 5.88, 2.936], [3.283, 1.4, 14.058], [14.326, 10.41, 7.94], [5.511, 4.249, 0.216], [4.501, 1.726, 3.668], [14.023, 10.792, 2.385], [13.93, 4.284, 10.227], [7.755, 4.964, 5.683], [5.873, 2.253, 1.66]], "Sb": [[10.755, 4.505, 9.011], [6.258, 7.569, 14.111], [11.354, 11.751, 3.467], [4.437, 3.057, 7.106], [12.596, 13.514, 6.653], [3.534, 4.853, 10.388], [12.158, 5.613, 0.129], [9.284, 5.367, 12.38], [6.829, 0.231, 8.862], [2.913, 8.588, 6.973], [0.428, 4.866, 5.488], [4.236, 13.098, 12.062], [9.906, 9.325, 9.523], [1.591, 0.671, 11.007], [9.986, 8.284, 5.232], [12.808, 2.962, 13.744], [13.579, 12.291, 13.826], [4.577, 13.111, 1.936]], "Se": [[10.038, 9.559, 2.935], [5.156, 7.201, 4.971], [13.218, 9.134, 0.716], [5.285, 10.174, 2.51], [8.863, 7.802, 14.529], [3.328, 7.783, 0.705], [5.642, 0.387, 0.139], [0.331, 6.755, 13.105], [6.096, 4.381, 10.688], [14.32, 9.11, 4.203], [11.099, 8.925, 11.793], [11.407, 11.301, 6.052], [11.059, 11.778, 14.274], [7.619, 8.63, 10.747], [12.783, 8.648, 8.134], [6.262, 6.021, 1.626], [5.104, 13.88, 7.042], [12.815, 14.169, 12.188], [8.823, 14.046, 7.493], [2.228, 1.961, 8.101], [12.696, 2.698, 8.95], [1.975, 11.206, 1.735], [0.257, 2.308, 4.807], [2.672, 12.968, 9.908], [2.875, 10.92, 5.6], [13.693, 12.54, 8.808], [1.917, 13.882, 13.361], [2.834, 0.146, 3.012], [3.721, 7.273, 11.398], [12.553, 5.328, 6.073], [3.742, 3.736, 4.696], [7.924, 11.229, 13.367], [11.032, 0.841, 0.772], [14.568, 1.92, 0.872], [3.954, 1.569, 11.609], [9.451, 3.246, 10.831], [7.744, 9.734, 5.63], [9.93, 4.22, 0.002], [0.763, 5.685, 8.959], [14.259, 10.626, 11.887], [14.537, 13.089, 4.92], [8.849, 0.035, 12.244], [4.165, 5.48, 7.892], [6.476, 13.257, 3.7], [6.444, 12.455, 10.019], [9.485, 3.316, 6.716], [11.532, 3.367, 3.134], [9.099, 6.219, 3.957], [5.035, 9.076, 8.34], [12.324, 5.846, 11.001], [10.186, 11.921, 9.984], [8.077, 2.323, 2.483], [1.683, 9.594, 9.098], [0.11, 5.371, 2.802], [4.243, 10.575, 12.997], [10.06, 14.121, 4.022], [0.508, 3.38, 12.103], [3.106, 4.32, 14.272], [8.061, 6.541, 7.623]]}}, "run_times": ["melt and quench on a learned NEP in LAMMPS, and an anneal on PET-MAD-S 1.6, 6 runs (96 to 104 atoms): 801 to 1,024 s each on 4 vCPUs (AMD EPYC, Intel Xeon).", "r²SCAN+rVV10 relaxation in VASP, 6 runs (96 to 104 atoms): 418 to 2,261 s each on 16 vCPUs (AMD EPYC, Intel Xeon).", "r²SCAN response to a field in VASP, 4 runs (96 to 104 atoms): 1,197 to 3,010 s each on 16 vCPUs (AMD EPYC, Intel Xeon).", "r²SCAN+rVV10 force constants in VASP, 4 runs (96 to 104 atoms): 426 to 805 s each on 16 vCPUs (AMD EPYC, Intel Xeon).", "r²SCAN+rVV10 elastic constants in VASP, 6 runs (96 to 104 atoms): 668 to 1,481 s each on 16 vCPUs (AMD EPYC).", "HSE06 levels in VASP, 4 runs (96 to 104 atoms): 176 to 365 s each on 16 vCPUs (AMD EPYC, Intel Xeon).", "r²SCAN optical spectrum in VASP, 4 runs (96 to 104 atoms): 462 to 840 s each on 16 vCPUs (AMD EPYC)."]}